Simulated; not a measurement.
{"formula": "Ca2Ga2O5", "space_group": "Ima2", "property": "surface energy and band edges", "of": {"face": "(0 1 0)", "termination": "half a plane of O, with O at 0.73 Å beneath it as cut"}, "method": {"name": "r²SCAN on a slab, with HSE06 for the band edges that are marked so", "program": "dft", "known_error": "In our tests on ten faces, ionisation energies were on average 0.4 eV off in HSE06 and 0.8 in r²SCAN, and up to 1.1 and 1.7 too low (MgO), and seven faces' affinities 0.3 and 0.4 eV off on average, and up to 0.9 and 1.2; the surface energy is untested."}, "notes": ["The band edges are the crystal's own, and leave out the face's states in the gap.", "The cut leaves half of one plane on each side, and a face that ends in a whole plane can have very different values.", "The cut breaks 15.4 Ca–O (2.31 to 2.56 Å) and 7.7 Ga–O (1.88 to 1.93 Å) bonds per nm², for the two new faces together.", "The slab is bare and stoichiometric. A learned potential (PET-OMat) chose its cut and starting positions, from which r²SCAN relaxed it, with its middle held. A reconstruction may have been missed.", "The remaining notes are on the crystal's structure and ground state.", "The gap in r²SCAN is typically 20 to 30% too narrow, by our tests."], "structure": {"cell": {"a": 14.581, "b": 5.57, "c": 5.351}, "sites": [["Ca", "8c", 0.1071, 0.0276, 0], ["Ga", "4a", 0, 0, 0.4884], ["Ga", "4b", 0.25, 0.5706, 0.0354], ["O", "4b", 0.25, 0.6238, 0.3855], ["O", "8c", 0.0142, 0.7458, 0.2401], ["O", "8c", 0.1411, 0.0702, 0.4581]], "relaxed_in": "r²SCAN", "starting_structure": "a calculated one from the Materials Project", "slab": {"atoms": 108, "thickness_A": 16.7, "surface_cell": {"a": 5.35, "b": 14.58, "gamma": 90.0}}}, "values": {"surface_energy_J_per_m2": 1.36, "ionisation_energy_eV": 6.68, "electron_affinity_eV": 3.67, "ionisation_energy_hse06_eV": 7.39, "electron_affinity_hse06_eV": 3.36, "gap_at_face_eV": 2.79, "filled_surface_states_above_valence_top_eV": 0.21, "tensile_surface_stress_averaged_over_directions_N_per_m": -0.3, "outer_atoms_move_out_from_slab_middle_A": {"O": -0.3}}, "ground_state": {"method": "r²SCAN", "program": "dft", "energy_above_hull_meV_per_atom": 9, "magnetic_order": "none"}, "notes_on_the_results": {"notes": ["Another cut of this face gives 1.32 J/m²."]}, "run_times": {"this_property": ["The learned potential PET-OMat, first guess at the structure, which DFT may not use (18 atoms): 9 s on 4 vCPUs (Intel Xeon).", "The learned potential PET-OMat, screening and relaxations of candidate slabs, 4 runs (at most 128 atoms): from 1.7 min (1 face) to 6.5 min (12 faces) on 16 vCPUs, summing to 13 min.", "r²SCAN relaxation in a fixed cell, 6 runs (cell with vacuum): from 3.9 min (72 atoms, 4 k-points, 8 steps) to 67 min (108 atoms, 4 k-points, 22 steps) on 16 vCPUs, summing to 1.9 h.", "r²SCAN single point, 20 runs: from 20 s (36 atoms, 42 k-points) to 25 min (108 atoms, 42 k-points, cell with vacuum) on 16 vCPUs, summing to 1.9 h.", "r²SCAN single point, 6 runs: from 18 s (18 atoms, 63 k-points) to 2.6 min (72 atoms, 3 k-points, cell with vacuum) on 4 vCPUs (AMD EPYC), summing to 6.7 min.", "r²SCAN single point, 2 runs (180 atoms, 28 k-points, cell with vacuum): 38 min each on 32 vCPUs (AMD EPYC).", "r²SCAN single point with band energies, 3 runs (108 atoms, cell with vacuum): from 7.4 min (8 k-points, bands at 18 k-points) to 12 min (6 k-points, bands at 17 k-points) on 16 vCPUs (AMD EPYC), summing to 27 min.", "r²SCAN single point with band energies, 2 runs (18 atoms, 32 k-points, bands at 1 k-point): 7 to 9 s each on 4 vCPUs (AMD EPYC).", "HSE06 single point, 4 runs: from 28 s (18 atoms, 32 k-points) to 44 min (72 atoms, 4 k-points, cell with vacuum) on 16 vCPUs, summing to 92 min.", "Together these used 137 vCPU-hours.", "These runs were for 7 cuts of its faces together."]}}